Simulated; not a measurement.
{"formula": "La2TiPt3Ge4", "space_group": "P-4m2", "property": "plasma frequency and Fermi velocity", "method": {"name": "r²SCAN", "program": "The DFT code and BoltzTraP2 26.3.1", "known_error": "In our tests on 28 metals, its plasma frequencies missed the measured ones by 13% in the median and were mostly too high, most of all in the magnets Fe and FeSn, at 1.7 and 2.6 times the measured."}, "notes": ["BoltzTraP2 interpolated the bands from 680 irreducible k-points. The sums over the Fermi surface are at 300 K, without spin–orbit coupling. The plasma frequency is Drude's, unscreened. All electrons are taken to have one mean free path λ, which isn't calculated. Correlations that make electrons heavier are left out."], "structure": {"cell": {"a": 4.301, "c": 10.653}, "sites": [["La", "2g", 0, 0.5, 0.2596], ["Ti", "1a", 0, 0, 0], ["Pt", "1b", 0.5, 0.5, 0], ["Pt", "2g", 0, 0.5, 0.622], ["Ge", "1c", 0.5, 0.5, 0.5], ["Ge", "1d", 0, 0, 0.5], ["Ge", "2g", 0, 0.5, 0.8615]], "relaxed_in": "r²SCAN", "starting_structure": "a calculated one from the Alexandria database"}, "values": {"plasma_frequency_eV": 3.05, "rms_fermi_velocity_1e5_m_per_s": 3.97, "resistivity_times_mean_free_path_1e-16_ohm_m2": 25.3, "lowest_plasma_frequency_eV": 1.06, "highest_plasma_frequency_eV": 3.66, "resistivity_times_mean_free_path_along_best_axis_1e-16_ohm_m2": 18.4, "resistivity_times_mean_free_path_along_worst_axis_1e-16_ohm_m2": 100}, "ground_state": {"method": "r²SCAN", "program": "dft", "energy_above_hull_meV_per_atom": 46, "magnetic_order": "none"}, "notes_on_the_results": {"notes": ["The plasma frequency is 3.66 eV in the ab plane and 1.06 along c, with a root mean square of 3.05. On their own k-mesh, these sums have 0.44 states per eV and atom at the Fermi level.", "The resistivity times λ is 18.4 × 10⁻¹⁶ Ω m² in the ab plane and 100 along c, with a harmonic mean of 25.3."]}, "run_times": {"this_property": ["r²SCAN single point with band energies (10 atoms, 256 k-points, bands at 50 k-points): 29 s on 4 vCPUs (AMD EPYC).", "r²SCAN single point with band energies, 6 runs (10 atoms, 256 k-points): from 13 s (bands at 115 k-points) to 32 s (bands at 320 k-points) on 16 vCPUs (AMD EPYC), summing to 2.2 min.", "BoltzTraP2, band interpolation and Boltzmann transport, 4 runs (10 atoms, 7 bands): from 3 s (50 irreducible k-points) to 6 s (680 irreducible k-points) on 4 vCPUs (AMD EPYC), summing to 18 s.", "Together these used 39 vCPU-minutes."]}}